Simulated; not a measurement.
{"formula": "Mg8Au2In", "space_group": "Imm2", "property": "optical response and colour of a metal", "method": {"name": "r²SCAN", "program": "dft", "known_error": "In our tests on 21 metals, its reflectance near 633 nm missed the measured one by 4 percentage points in the median, but by 19 to 28 in copper, TiN and AuAl₂, and in an earlier test by 38 in VN."}, "notes": ["The spectrum is that of independent particles, without local fields or spin–orbit coupling. The free electrons' damping isn't calculated, but taken as 0.1 eV. The transitions between bands are smeared by 0.1 eV, and their lifetimes, which would smooth peaks and dips, are left out.", "A reflectance is a flat surface's at normal incidence, and the colour is that of its mirror reflection in daylight. They and ε are means over polarisations. The film is free-standing and has that mean ε, and the sunlight is AM1.5G. The sphere is far smaller than the wavelength, and a value for a range is a mean over photon energy.", "The lowest plasmon is taken as the first energy at which ε₁ rises through zero with an ε₂ under 2, or under 5 if that zero is sharp. The strongest peak of energy loss can lie far higher. Over 8 eV ε₁ often grazes zero, so the plasmon can be many eV wide, and another zero could have counted. Its energy hasn't been tested against measurement."], "structure": {"cell": {"a": 4.701, "b": 14.289, "c": 6.738}, "sites": [["Mg", "2a", 0, 0, 0], ["Mg", "2b", 0, 0.5, 0.2166], ["Mg", "4d", 0, 0.1673, 0.6819], ["Mg", "4d", 0, 0.2049, 0.1349], ["Mg", "4d", 0, 0.3858, 0.8278], ["Au", "4d", 0, 0.3382, 0.4336], ["In", "2a", 0, 0, 0.4298]], "relaxed_in": "r²SCAN", "starting_structure": "a calculated one from the Alexandria database"}, "values": {"unscreened_plasma_energy_of_free_electrons_eV": 5.71, "least_unscreened_plasma_energy_over_polarisations_eV": 5.5, "polarisation_of_plasmon_and_onset": "none, as they are those of the mean ε", "lowest_plasmon_eV": 10.91, "interband_onset_eV": null, "reflectance_percent": {"450 nm": 76, "550 nm": 79, "633 nm": 80, "650 nm": 79}, "permittivity_at_633_nm": {"ε1": -27, "ε2": 23}, "interband_ε2": {"0.5 eV": 83, "0.75 eV": 45, "1 eV": 29, "1.25 eV": 38, "1.5 eV": 47, "2 eV": 21, "3 eV": 7.5, "5 eV": 1.9}, "plasmonic_quality_−ε1/ε2_at_633_nm": 1.2, "colour_CIELAB": {"L*": 91, "a*": 0, "b*": 2, "C*": 2}, "sunlight_absorbed_by_an_opaque_piece_percent": 24, "daylight_through_a_10_nm_film_percent": 19, "width_of_hyperbolic_range_eV": 0.0, "absorption_of_a_small_sphere_in_water_um2_per_um3": {"400 to 700 nm": 10, "700 to 1350 nm": 3.1}, "mean_interband_ε2_from_800_to_2500_nm": 43}, "ground_state": {"method": "r²SCAN", "program": "dft", "energy_above_hull_meV_per_atom": 46, "magnetic_order": "none"}, "notes_on_the_results": {"notes": ["The free electrons' plasma energy is 5.71 eV (6.0 along a, 5.6 along b and 5.5 along c). With the transitions between bands, the lowest plasmon lies at 10.91 eV, where the mean ε₁ rises through zero and ε₂, with the free electrons' part, is 0.66.", "Up to 8 eV, the mean ε₂ of the transitions between bands has a local peak of 47 at 1.5 eV. It is already over 1 at 0.3 eV, the lowest energy that is looked at, so no onset is given. A clear window, in which it stays under 1 just above the plasmon, is looked for only where the plasmon lies under 5 eV.", "At 633 nm, depending on the polarisation, it reflects 80% along a, 78% along b and 80% along c, a contrast of 3 points by the unrounded values.", "The absorption of a small sphere of it in water has no strong, clear peak between 0.5 and 5 eV, but rises to 272 μm² per μm³ by 5 eV. The sphere's plasmon needs ε₁ near −3.5 and a small ε₂.", "The remaining notes are on the crystal's structure and ground state.", "The crystal's relaxation began in space group C2 with 11 atoms in the primitive cell, and ended within 0.03 Å of the higher symmetry of space group Imm2."]}, "run_times": {"this_property": ["r²SCAN single point with independent-particle optics (11 atoms, 243 k-points, 133 bands, k·p interpolation between the k-points): 52 s on 16 vCPUs (AMD EPYC)."]}}